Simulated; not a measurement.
{"formula": "Y3AlO6", "space_group": "R-3", "property": "spin–orbit splittings at the band edges", "method": {"name": "r²SCAN with spin–orbit coupling", "program": "dft", "known_error": "In our tests on 11 semiconductors with no atom heavier than tellurium, r²SCAN's split-off energies were typically 5% under the measured ones (in Carrier and Wei, arXiv:cond-mat/0403409), while its gaps are usually too narrow, and its spin splittings have had only one test against measurement (Sakano et al., arXiv:1205.3005)."}, "notes": ["The bands, and so the gap, were made self-consistent with spin–orbit coupling, with no atom moved.", "The crystal has an inversion, which with time reversal keeps every level twofold, so no band's spins are split.", "Coordinates of k are in the reciprocal axes of the conventional cell.", "The remaining notes are on the crystal's structure and ground state.", "The gap in r²SCAN is typically 20 to 30% too narrow, by our tests."], "structure": {"cell": {"a": 9.245, "c": 10.577}, "sites": [["Y", "18f", 0.0419, 0.2681, 0.2024], ["Al", "3a", 0, 0, 0], ["Al", "3b", 0, 0, 0.5], ["O", "18f", 0.0273, 0.1809, 0.8911], ["O", "18f", 0.0284, 0.1955, 0.4033]], "relaxed_in": "r²SCAN", "starting_structure": "a calculated one from the Materials Project"}, "values": {"r²SCAN_gap_without_the_coupling_eV": 5.27, "r²SCAN_gap_with_the_coupling_eV": 5.27, "valence_top_at": "zone-boundary point k = (0.5, 0.5, 0)", "conduction_bottom_at": "zone-boundary point k = (0.5, 0.5, 0)", "valence_spin_splitting_meV": 0, "valence_spin_splitting_coefficient_α_eV_Å": 0, "conduction_spin_splitting_meV": 0, "conduction_spin_splitting_coefficient_α_eV_Å": 0}, "ground_state": {"method": "r²SCAN", "program": "dft", "energy_above_hull_meV_per_atom": 59, "magnetic_order": "none"}, "notes_on_the_results": {"notes": ["Without the coupling, neither edge is a threefold level that lies clear of the other bands, so no split-off energy is given.", "The remaining notes are on the crystal's structure and ground state.", "Another structure of this formula, one from the Materials Project in space group Cmc2_1, lies 43 meV per atom below the crystal."]}, "run_times": {"this_property": ["r²SCAN+SOC single point with band energies (20 atoms, 54 k-points, with a search for the band edges): 2.7 min on 16 vCPUs (AMD EPYC)."]}}